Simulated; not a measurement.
{"formula": "La2Ag3Al5", "space_group": "P-4m2", "property": "Bader charges", "method": {"name": "r²SCAN, with Bader's analysis of the density", "program": "our DFT code", "known_error": "In our tests on over 100 crystals, our DFT code's and VASP's mean charges of an element differed by 0.01 e in the median, and by about 0.3 e at most, in perchlorates, where our DFT code's match a calculation with all the electrons."}, "notes": ["Sites are numbered by element in the order of the structure's list, and are given only where an element's atoms differ by 0.05 e or more.", "A Bader charge is not an oxidation state: in a salt it's usually smaller, and in an alloy it also counts how the atoms share the space.", "Our own script averages the atoms' charges, and gives any maximum of the density on a bond between two like atoms of a non-metal or metalloid to those atoms.", "Electrons between the atoms, as in an electride, count as an atom's unless the density has a maximum there."], "structure": {"cell": {"a": 4.378, "c": 11.248}, "sites": [["La", "2g", 0, 0.5, 0.2615], ["Ag", "1a", 0, 0, 0], ["Ag", "2g", 0, 0.5, 0.8595], ["Al", "1b", 0.5, 0.5, 0], ["Al", "1c", 0.5, 0.5, 0.5], ["Al", "1d", 0, 0, 0.5], ["Al", "2g", 0, 0.5, 0.6352]], "relaxed_in": "r²SCAN", "starting_structure": "a calculated one from the Alexandria database"}, "values": {"mean_charges_e": {"La": 1.45, "Ag": -0.99, "Al": 0.01}, "charges_of_unlike_sites_e": {"Ag1": -0.41, "Ag2": -1.29, "Al1": 0.77, "Al2": -0.22, "Al3": -0.23, "Al4": -0.12}, "mean_basin_volumes_Å3": {"La": 23.8, "Ag": 24.9, "Al": 18.7}}, "ground_state": {"method": "r²SCAN", "program": "our DFT code", "energy_above_hull_meV_per_atom": 87, "magnetic_order": "none"}, "notes_on_the_results": {"notes": ["The remaining notes are on the crystal's structure and ground state.", "Another structure of this formula, one from Alexandria in space group Ibam, lies 81 meV per atom below the crystal."]}, "run_times": {"this_property": ["Our DFT code, r²SCAN single point with Bader charges (10 atoms, 384 k-points): 43 s on 4 vCPUs (Intel Xeon)."]}}